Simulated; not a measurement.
{"formula": "Sm2GeB2O8", "space_group": "Pbcn", "property": "orbital make-up of the electronic states", "method": {"name": "r²SCAN, with Löwdin's projections of the states", "program": "our DFT code", "known_error": "In our tests on 61 crystals, our DFT code and VASP agreed within 0.05 eV on a centre and 1 point on a share nine times in ten, but another choice of orbitals often changes a share by 10 to 60% of itself, and typically moves a centre by 0.1 eV, or by 0.3 for an early metal's d and 0.7 for a metal's p."}, "notes": ["Our DFT code projects the states on free atoms' orbitals, made orthogonal by Löwdin's method, and our own script averages over energy, so counts and shares are approximate.", "A shell's centre is the mean energy of the middle 80% of its filled states, over all its element's atoms, and its marks are the means around their 10% and 90% points. Its count includes its share of the bonds, so a formally empty shell has one too.", "What a shell has below the lowest energy that is counted, as in the 2s bands of N, O and F, is left out, so its count can be short.", "Energies are from the valence-band top, and states are counted down to −12 eV, or −17 for Ge 4s. A shell may have gaps between its marks, so its centre is a mean and needn't be a level. Weight in a distant band can pull a mark far out, and the centre too.", "The shares of the highest filled and the lowest empty state are means over any states that are degenerate with them. Those within 0.3 eV can differ, since a flatter band nearby can outweigh that state.", "The rest of the states lies in shells that aren't named, such as most elements' outer s, or in no orbital, as between the atoms. At the lowest empty state it is so large that the named shells are a poor description. Most metals' empty p shells aren't projected on, so their neighbours' counts and shares take in part of that weight.", "The d shell of Sm is wide enough to take in part of the neighbours' states, so its weight in the filled states can be too high.", "The remaining notes are on the crystal's structure and ground state.", "Sm is calculated as trivalent, with its 4f electrons held in the core, so their moment and levels are left out. Its PAW file is pslibrary's, regenerated with an added f projector that was set by agreement with VASP.", "Sm's empty 4f level may really lie below the conduction band, and narrow the gap.", "The gap in r²SCAN is usually too narrow, unless a real 4f level lies inside it."], "values": {"filled_shells": {"Sm 5d": {"electrons_per_atom": 1.1, "centre_eV": -2.51, "lower_mark_eV": -5.2, "upper_mark_eV": -0.7}, "Ge 4s": {"electrons_per_atom": 0.6, "centre_eV": -7.1, "lower_mark_eV": -11.0, "upper_mark_eV": -4.5}, "Ge 4p": {"electrons_per_atom": 1.0, "centre_eV": -3.93, "lower_mark_eV": -6.2, "upper_mark_eV": -2.0}, "B 2p": {"electrons_per_atom": 1.0, "centre_eV": -5.01, "lower_mark_eV": -7.3, "upper_mark_eV": -2.6}, "O 2p": {"electrons_per_atom": 4.9, "centre_eV": -2.39, "lower_mark_eV": -6.0, "upper_mark_eV": -0.4}}, "shares_within_0.3_eV_of_the_valence_band_top_percent": {"O 2p": 95, "Sm 5d": 2, "the rest": 2}, "shares_within_0.3_eV_of_the_conduction_band_bottom_percent": {"Sm 5d": 24, "Ge 4s": 24, "O 2p": 13, "Ge 4p": 2, "B 2p": 2, "the rest": 37}, "shares_of_the_highest_filled_state_percent": {"O 2p": 96, "Sm 5d": 2, "the rest": 3}, "shares_of_the_lowest_empty_state_percent": {"Ge 4s": 25, "O 2p": 12, "Sm 5d": 10, "B 2p": 1, "Ge 4p": 1, "the rest": 50}}, "structure": {"cell": {"a": 13.606, "b": 4.442, "c": 9.38}, "sites": [["Sm", "8d", 0.1404, 0.0422, 0.0259], ["Ge", "4c", 0, 0.5745, 0.25], ["B", "8d", 0.2002, 0.4682, 0.2964], ["O", "8d", 0.0045, 0.205, 0.9012], ["O", "8d", 0.1065, 0.3447, 0.2332], ["O", "8d", 0.1922, 0.4618, 0.4489], ["O", "8d", 0.2171, 0.2211, 0.7406]], "relaxed_in": "r²SCAN", "starting_structure": "a measured one from the Crystallography Open Database"}, "ground_state": {"method": "r²SCAN", "program": "our DFT code", "energy_above_hull_meV_per_atom": 0, "magnetic_order_without_4f_moments": "none"}, "run_times": {"this_property": ["Our DFT code, r²SCAN single point with density of states (52 atoms, 54 k-points, 312-point k-mesh for the density of states): 2.0 min on 16 vCPUs (AMD EPYC)."]}}